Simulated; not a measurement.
{"formula": "C13H7Cl3O3", "space_group": "P-1", "property": "relaxed structure and formation energy", "method": {"name": "r²SCAN+rVV10", "program": "dft", "known_error": "On molecular and organic crystals with hydrogen in our tests, none with a Hubbard U, it put 14 formation energies 0.1 eV per atom below their measured enthalpies, and made volumes 5% too small, on average. Its competing phases and elements may have used any of our builds. Put on one zero, their energies agreed within 0.13 meV per atom in nine of ten, but about one magnetic run in fifty ended in another state."}, "notes": ["A learned potential took the relaxation's first steps, and DFT finished it. No distortion of lower symmetry was looked for, except any that an order of spins or orbitals brings, so the crystal may be unstable against one.", "The hull is built from a list of measured and predicted phases of these elements, in the same method. Most of those were relaxed by a learned potential and then loosely by DFT, which in a few left the potential's cell as it was.", "The formation energy leaves out zero-point energy, which matters with so much hydrogen.", "The cohesive energy is relative to free atoms, and not to free molecules.", "An organic compound can lie far above the hull and still keep, since its bonds change only over high barriers.", "The groups are judged by their atoms' distances, and leave out bonds to metals.", "A label such as C1 counts that element's sites, in the structure's order.", "The formation energy is relative to graphite, H₂ molecules, O₂ molecules and Cl₂ molecules.", "Our list of phases has no other structure of this formula, so none was compared.", "In a crystal of molecules, the gap in r²SCAN+rVV10 was typically 35 to 45% narrower than by G₀W₀ in our tests."], "structure": {"cell": {"a": 5.792, "b": 9.211, "c": 11.893, "alpha": 108.19, "beta": 99.18, "gamma": 93.31}, "sites": [["C", "2i", 0.0559, 0.4911, 0.3075], ["C", "2i", 0.076, 0.7073, 0.4896], ["C", "2i", 0.0891, 0.9216, 0.6717], ["C", "2i", 0.134, 0.0462, 0.3762], ["C", "2i", 0.1496, 0.2592, 0.5592], ["C", "2i", 0.1634, 0.471, 0.7401], ["C", "2i", 0.1579, 0.3615, 0.2333], ["C", "2i", 0.1735, 0.5807, 0.4208], ["C", "2i", 0.1923, 0.8012, 0.6061], ["C", "2i", 0.2245, 0.7048, 0.8935], ["C", "2i", 0.2506, 0.1344, 0.4888], ["C", "2i", 0.2659, 0.3502, 0.6756], ["C", "2i", 0.3211, 0.771, 0.0301], ["H", "2i", 0.1781, 0.9933, 0.7609], ["H", "2i", 0.2125, 0.9505, 0.3228], ["H", "2i", 0.3175, 0.7703, 0.8481], ["H", "2i", 0.3429, 0.5525, 0.4566], ["H", "2i", 0.3633, 0.7753, 0.6422], ["H", "2i", 0.4221, 0.1106, 0.526], ["H", "2i", 0.4349, 0.3252, 0.7145], ["O", "2i", 0.0186, 0.2772, 0.1253], ["O", "2i", 0.2681, 0.5516, 0.8563], ["O", "2i", 0.3532, 0.3268, 0.2567], ["Cl", "2i", 0.1707, 0.6694, 0.1078], ["Cl", "2i", 0.2783, 0.9677, 0.0824], ["Cl", "2i", 0.3767, 0.252, 0.9462]], "relaxed_in": "r²SCAN+rVV10", "before_relaxation": {"source": "a measured one from the Crystallography Open Database", "space_group": "P-1", "cell": {"a": 5.845, "b": 9.328, "c": 12.16, "alpha": 109.29, "beta": 99.69, "gamma": 93.07}, "sites": [["C", "2i", 0.0596, 0.4925, 0.306], ["C", "2i", 0.0763, 0.7052, 0.4889], ["C", "2i", 0.0884, 0.9167, 0.6718], ["C", "2i", 0.1309, 0.0491, 0.3764], ["C", "2i", 0.1434, 0.2591, 0.56], ["C", "2i", 0.1558, 0.4678, 0.7415], ["C", "2i", 0.1613, 0.3635, 0.2313], ["C", "2i", 0.1739, 0.5794, 0.4197], ["C", "2i", 0.1908, 0.7972, 0.6065], ["C", "2i", 0.219, 0.7012, 0.8945], ["C", "2i", 0.2444, 0.135, 0.4893], ["C", "2i", 0.2578, 0.348, 0.6772], ["C", "2i", 0.3164, 0.7705, 0.029], ["H", "2i", 0.1655, 0.9772, 0.7502], ["H", "2i", 0.1999, 0.966, 0.33], ["H", "2i", 0.302, 0.756, 0.8518], ["H", "2i", 0.3198, 0.5543, 0.4517], ["H", "2i", 0.3384, 0.7756, 0.6396], ["H", "2i", 0.3918, 0.1112, 0.5206], ["H", "2i", 0.4037, 0.3247, 0.7108], ["O", "2i", 0.0232, 0.2796, 0.1234], ["O", "2i", 0.2582, 0.5478, 0.8584], ["O", "2i", 0.3543, 0.3289, 0.2547], ["Cl", "2i", 0.1707, 0.6737, 0.1061], ["Cl", "2i", 0.2762, 0.9661, 0.0803], ["Cl", "2i", 0.3835, 0.251, 0.9471]]}}, "values": {"formation_energy_eV_per_atom": -0.229, "energy_above_hull_meV_per_atom": 272, "cohesive_energy_eV_per_atom": 5.19, "band_gap_eV": 2.45, "gap_is_direct": true, "least_direct_gap_eV": 2.45, "density_g_per_cm3": 1.78, "volume_Å3_per_atom": 11.37, "magnetic_order": "none", "covalent_groups_of_non_metals_per_formula_unit": {"C13H7Cl3O3": 1}, "dimensions_of_bonding": 0, "is_polar": false, "nearest_neighbours_Å": {"C–H": 1.08, "C–O": 1.21, "C–C": 1.37, "C–Cl": 1.76}, "neighbours": {"C1, C2 and C5": "3 C at 1.38 to 1.46 Å", "C3, C4, C8, C9, C11 and C12": "1 H at 1.08 to 1.09 Å and 2 C at 1.37 to 1.42 Å (C–C–C 119 to 121°)", "C6": "1 O at 1.37 Å and 2 C at 1.37 and 1.41 Å", "C7": "2 O at 1.21 and 1.37 Å and 1 C at 1.46 Å", "C10": "1 H at 1.10 Å, 2 O at 1.39 and 1.42 Å and 1 C at 1.54 Å", "C13": "1 C at 1.54 Å and 3 Cl (1 at 1.76, 1 at 1.77 and 1 at 1.79 Å)", "H1, H2, H3, H4, H5, H6 and H7": "1 C at 1.08 to 1.10 Å", "O1 and O2": "2 C at 1.37 to 1.42 Å (114 to 119° apart)", "O3": "1 C at 1.21 Å", "Cl1, Cl2 and Cl3": "1 C at 1.76 to 1.79 Å"}, "lowest_mixture_of_other_formulas": [{"formula": "C", "share_of_atoms": 0.481}, {"formula": "(H3O)Cl", "space_group": "R3m", "share_of_atoms": 0.385, "formation_energy_eV_per_atom": -0.969, "structure_is_from": "the Materials Project"}, {"formula": "HCl", "space_group": "Cmc2_1", "share_of_atoms": 0.077, "formation_energy_eV_per_atom": -0.632, "structure_is_from": "the Materials Project"}, {"formula": "CO2", "space_group": "Pa-3", "share_of_atoms": 0.058, "formation_energy_eV_per_atom": -1.384, "structure_is_from": "the Materials Project"}], "energy_above_that_mixture_meV_per_atom": 272}, "measured": ["Measured at 100 K: a = 5.845 Å, b = 9.328 Å, c = 12.160 Å, α = 109.29°, β = 99.69° and γ = 93.07° (Grabowsky et al., CrystEngComm, 2012; COD 7207269). The relaxed volume is 3.5% smaller. In the measured cell, the relaxed fractional coordinates put every atom but H within 0.08 Å of its measured place, and every H within 0.18 Å. A measured place of H is often rough, above all where it was found with X-rays, which hardly see H and put it too near the atom that it is bonded to."], "notes_on_the_results": {"notes": ["The strongest bonds, judged by their lengths, form separate C₁₃H₇O₃Cl₃ groups, and the shortest contact between those is H–H at 2.23 Å. Between atoms other than H it is O–O at 3.08 Å.", "No moments survive from a start with parallel spins.", "The band gap is direct, at the zone-boundary point k = (0.5, 0.5, −0.5). Here k is in the reciprocal axes of the conventional cell."]}, "run_times": {"relaxation_and_ground_state": ["The learned potential PET-MAD, first guess at the structure, which DFT may not use (52 atoms): 61 s on 4 vCPUs (AMD EPYC).", "r²SCAN+rVV10 single point (52 atoms, 16 k-points, spin-polarised): 16 s on 16 vCPUs (Intel Xeon).", "r²SCAN+rVV10 relaxation, 3 runs (52 atoms): from 12 s (16 k-points, 2 steps) to 35 s (16 k-points, 14 steps) on 16 vCPUs, summing to 71 s.", "r²SCAN+rVV10 single point with band energies, 2 runs (52 atoms, 16 k-points): 23 s (bands at 80 k-points) and 39 s (bands at 45 k-points) on 16 vCPUs.", "Together these used 44 vCPU-minutes."]}}